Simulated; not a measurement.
{"formula": "TiTaTe4", "space_group": "C2/m", "property": "orbital make-up of the electronic states", "method": {"name": "r²SCAN+rVV10, with Löwdin's projections of the states", "program": "our DFT code", "known_error": "In our tests on 61 crystals, our DFT code and VASP agreed within 0.05 eV on a centre and 1 point on a share nine times in ten, but another choice of orbitals often changes a share by 10 to 60% of itself, and typically moves a centre by 0.1 eV, or by 0.3 for an early metal's d and 0.7 for a metal's p."}, "notes": ["Our DFT code projects the states on free atoms' orbitals, made orthogonal by Löwdin's method, and our own script averages over energy, so counts and shares are approximate.", "A shell's centre is the mean energy of the middle 80% of its filled states, over all its element's atoms, and its marks are the means around their 10% and 90% points. Its count includes its share of the bonds, so a formally empty shell has one too.", "Energies are from the Fermi level, and states are counted down to −17 eV. A shell may have gaps between its marks, so its centre is a mean and needn't be a level. Weight in a distant band can pull a mark far out, and the centre too.", "Densities of states are of both spins, and are converged to about 5%, except beside narrow peaks and in dips. Those at the Fermi level are averaged over about 0.1 eV, so beside a steep edge they take in its tail.", "The rest of the states lies in shells that aren't named, such as most elements' outer s, or in no orbital, as between the atoms. Most metals' empty p shells aren't projected on, so their neighbours' counts and shares take in part of that weight.", "These states are calculated without spin–orbit coupling, which would split Ta 5d and Te 5p."], "structure": {"cell": {"a": 15.029, "b": 3.744, "c": 6.489, "beta": 115.63}, "sites": [["Ti", "2a", 0, 0, 0], ["Ta", "2d", 0, 0.5, 0.5], ["Te", "4i", 0.1294, 0, 0.4601], ["Te", "4i", 0.3718, 0, 0.0361]], "relaxed_in": "r²SCAN+rVV10", "starting_structure": "a calculated one from the Open Quantum Materials Database"}, "values": {"filled_shells": {"Ti 3d": {"electrons_per_atom": 2.9, "centre_eV": -2.34, "lower_mark_eV": -5.9, "upper_mark_eV": -0.4}, "Ta 5d": {"electrons_per_atom": 4.0, "centre_eV": -2.97, "lower_mark_eV": null, "upper_mark_eV": -0.5}, "Te 5s": {"electrons_per_atom": 1.8, "centre_eV": -11.54, "lower_mark_eV": -12.4, "upper_mark_eV": -8.1}, "Te 5p": {"electrons_per_atom": 4.3, "centre_eV": -3.18, "lower_mark_eV": -5.1, "upper_mark_eV": -1.4}}, "states_at_the_fermi_level_per_eV_per_atom": 0.53, "mean_states_per_eV_per_atom_in_ranges_from_the_fermi_level": {"−1.5 to 0 eV": 0.41, "−0.3 to 0 eV": 0.45, "0 to 0.3 eV": 0.69, "0 to 1.5 eV": 0.88}, "shares_at_the_fermi_level_percent": {"Ti 3d": 39, "Ta 5d": 34, "Te 5p": 22, "Te 5s": 1, "the rest": 4}, "states_at_the_fermi_level_per_eV_per_atom_of_its_element": {"Ti 3d": 1.25, "Ta 5d": 1.09, "Te 5s": 0.009, "Te 5p": 0.18}}, "ground_state": {"method": "r²SCAN+rVV10", "program": "our DFT code", "energy_above_hull_meV_per_atom": 18, "magnetic_order": "none"}, "notes_on_the_results": {"notes": ["Part of Ta 5d lies far down, among the s bands, which pull its lower mark down to −7.5 eV, so that isn't given as a value.", "Within 1.5 eV of the Fermi level the density of states, per eV and atom and averaged over about 0.1 eV, is highest (1.68) at +1.35 eV. Within 1.5 eV of the Fermi level it is lowest (0.26) at −0.70 eV."]}, "run_times": {"this_property": ["Our DFT code, r²SCAN+rVV10 single point with density of states (6 atoms, 600 k-points, 3,564-point k-mesh for the density of states): 43 s on 16 vCPUs (AMD EPYC)."]}}